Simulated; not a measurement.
{"formula": "Pd8In2Bi", "space_group": "P4/mmm", "property": "Bader charges", "method": {"name": "r²SCAN, with Bader's analysis of the density", "program": "our DFT code", "known_error": "In our tests on over 100 crystals, our DFT code's and VASP's mean charges of an element differed by 0.01 e in the median, and by about 0.3 e at most, in perchlorates, where our DFT code's match a calculation with all the electrons."}, "notes": ["A Bader charge is not an oxidation state: in a salt it's usually smaller, and in an alloy it also counts how the atoms share the space.", "Our own script averages the atoms' charges, and gives any maximum of the density on a bond between two like atoms of a non-metal or metalloid to those atoms.", "Electrons between the atoms, as in an electride, count as an atom's unless the density has a maximum there.", "The values leave out spin–orbit coupling."], "structure": {"cell": {"a": 4.029, "c": 11.66}, "sites": [["Pd", "2e", 0, 0.5, 0.5], ["Pd", "2g", 0, 0, 0.3301], ["Pd", "4i", 0, 0.5, 0.1614], ["In", "2h", 0.5, 0.5, 0.3312], ["Bi", "1a", 0, 0, 0]], "relaxed_in": "r²SCAN", "starting_structure": "a calculated one, made by putting other elements into a structure from the Materials Project or the Crystallography Open Database and relaxing it with the learned potential PET-OMat"}, "values": {"mean_charges_e": {"Pd": -0.28, "In": 0.85, "Bi": 0.54}, "mean_basin_volumes_Å3": {"Pd": 17.3, "In": 14.6, "Bi": 21.8}}, "ground_state": {"method": "r²SCAN", "program": "our DFT code", "energy_above_hull_meV_per_atom": 13, "magnetic_order": "none"}, "run_times": {"this_property": ["Our DFT code, r²SCAN single point with Bader charges (11 atoms, 432 k-points): 26 s on 4 vCPUs (AMD EPYC)."]}}